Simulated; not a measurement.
{"step": "Me-amd* → CH3NC(CH3)NCH2* + H*", "abbreviations": {"Me-amd": "N,N'-dimethylacetamidinate, C4H9N2"}, "face": "Cu(111)", "about": "Part of a network of reactions for the thermal atomic layer deposition of Cu on itself. The slab was cut from the crystal at rev-vdW-DF2's lattice (a = 3.608 Å), and is 6.2 Å thick, with its lowest 50% of atoms held. In rev-vdW-DF2's tests of this slab with Cl, CO and an adatom, a finer k-mesh than the energies' moved an energy of adsorption by up to 0.02 eV (1.4%), a wider cell (where the site was the same) by 0.03 eV (2.2%), and more held layers by 0.04 eV (3.0%), where the percentages are of those energies' mean size.", "method": "Plane-wave PAW DFT in our DFT code. rev-vdW-DF2 made the structures and vibrations, from starts that learned potentials proposed, and r²SCAN+rVV10, optB88-vdW and RPBE are single points on those structures. optB88-vdW is close kin to rev-vdW-DF2, so their agreement shows little, and RPBE has no dispersion, so it binds large fragments too weakly. A star marks what is adsorbed. Each fragment is alone in its cell on a clean face, where a film that grows is crowded and rough. Energies are electronic, with no zero-point energy unless they say so. The slab is Cu64, with its lowest 32 atoms held, in a cell of 0.90 nm² by 25 Å, with a dipole correction. Its k-mesh is 2×2 shifted for structures and 4×4 shifted for energies, which are extrapolated from a Gaussian smearing of 0.2 eV. Each energy had a search for lower electronic states. rev-vdW-DF2's also tested for a magnet, and the other methods have spin only where it found one. Wavenumbers are with the slab held still, so by the reduced mass the stretch of a bond to one of its atoms is too low, by up to about half where that atom is much the lighter. Reactants and products are each at their lowest found, and apart, from runs that aren't among those timed here. Atoms count as bonded within 1.22 times the sum of their covalent radii plus 0.1 Å, and hollows of different stacking aren't told apart.", "search": "The learned potential PET-MAD began 18 scans and 40 guesses with the bonds half made, and refined the lowest, which it also tried at 24 other places. Another learned potential climbed from 32 copies of the lowest tops. DFT tried 4 of the lowest paths, and a lower one may exist. Moves between sites and conformers are taken to be faster than the step. One calculator jumped between all these structures, which is the likely cause of any warning on its trajectory's energy.", "known_errors": ["Against 15 barriers of small molecules on Ru, Rh, Ir and NiAl, derived from measurements (three are those of functionals that match molecular beams, one of them RPBE), the mean absolute error was 0.41 eV (46% of the mean size) in rev-vdW-DF2, 0.50 (55%) in r²SCAN+rVV10, 0.35 (39%) in optB88-vdW and 0.16 (18%) in RPBE. On average rev-vdW-DF2 put the 7 from the gas 0.56 eV (77%) too low, the 5 splittings on the surface 0.29 eV (31%) too low and the 3 recombinations 0.28 eV (22%) too high. In rev-vdW-DF2, 29 differences between them of over 0.2 eV (0.87 on average) were 58% off, and 86% had the right sign. So rev-vdW-DF2 missed our pass mark (0.2 eV and 25%, with differences under 50% off and 85% right in sign). RPBE met it. Trends between faces are barely tested. No measured case had a halogen, a precursor or a large ligand, or was on Mo or a silicide.", "A random 162 steps were searched again on PET-MAD alone, about three times as hard and from another seed. In rev-vdW-DF2 its top was over 0.1 eV lower (about 14% of a typical barrier) in 24, and that much higher in 11. Only 10 of the lower ones were converged saddles that lead to the products, and those were at most 0.5 eV lower.", "As a test of the program alone, VASP made r²SCAN+rVV10 single points on the same structures for 1099 steps of smaller fragments without spin. Its barriers differed from our DFT code's by a mean 0.004 eV (0.6% of their mean size), and by at most 0.03."], "outcome": "The top is a saddle that was converged on DFT's forces, with a negative curvature along its mode. DFT relaxations from its two sides gave the structures before and after it. Those could stop at 0.05 eV/Å, so either may be a shelf and no true minimum.", "top_above_the_reactants_eV": {"rev-vdW-DF2": 1.21, "r²SCAN+rVV10": 1.18, "optB88-vdW": 1.29, "RPBE": 1.39, "range": "0.21 eV, 17% of their mean size (0.11 eV without RPBE)"}, "reaction_energy_eV": {"rev-vdW-DF2": 0.62, "r²SCAN+rVV10": 0.46, "optB88-vdW": 0.7, "RPBE": 0.85, "range": "0.39 eV, 59% of their mean size (0.24 eV without RPBE)", "signs": "agree"}, "rates": {"about": "By transition-state theory, at kT/h over the highest in free energy of the top and the two sides, with no tunnelling, diffusion or count of equivalent paths. Where two fragments meet, a constant is per site, and is to be multiplied by both coverages. The adsorbate's atoms vibrate harmonically on a rigid slab, with imaginary modes and those under 50 cm⁻¹ raised to that, which understates the entropy of what is loosely bound.", "°C": [200, 300, 400], "forward": {"rev-vdW-DF2_zero_point_change_to_the_top_eV": -0.2, "rev-vdW-DF2_prefactor_over_the_top_at_300_°C_per_s": "2.1e+12", "log10_rate_constant_per_s": {"rev-vdW-DF2": [1.4, 3.4, 4.8], "r²SCAN+rVV10": [1.7, 3.6, 5.0], "optB88-vdW": [0.6, 2.7, 4.2], "RPBE": [-0.5, 1.8, 3.4], "range": [2.2, 1.8, 1.6], "range_without_RPBE": [1.1, 0.9, 0.8]}}, "backward": {"rev-vdW-DF2_zero_point_change_to_the_top_eV": -0.03, "rev-vdW-DF2_prefactor_over_the_top_at_300_°C_per_s": "9.0e+12", "log10_rate_constant_per_s": {"rev-vdW-DF2": [6.9, 8.0, 8.8], "r²SCAN+rVV10": [5.5, 6.9, 7.8], "optB88-vdW": [7.0, 8.1, 8.9], "RPBE": [7.5, 8.5, 9.2], "range": [2.0, 1.6, 1.4], "range_without_RPBE": [1.5, 1.2, 1.1]}}}, "in_rev-vdW-DF2": {"apart": {"Me-amd*": "N to 1 Cu (×2)", "CH3NC(CH3)NCH2*": "C to 1 Cu; N to 2 Cu; N to 1 Cu", "H*": "H to 3 Cu"}, "along_the_path": {"before": {"eV_against_the_top_on_the_structures_mesh": -1.15, "parting_C12–H14_Å": 1.1, "bonded": "N to 1 Cu; N to 2 Cu"}, "top": {"eV_against_the_top_on_the_structures_mesh": 0.0, "parting_C12–H14_Å": 1.85, "bonded": "N to 1 Cu (×2); H to 2 Cu"}, "after": {"eV_against_the_top_on_the_structures_mesh": -0.32, "parting_C12–H14_Å": 2.72, "bonded": "N to 1 Cu (×2); C to 1 Cu; H to 3 Cu"}}, "at_the_top": {"bonds_to_the_slab_Å": {"N5–Cu(s)": [2.0], "N11–Cu(s)": [2.02], "H14–Cu(s)": [1.65, 1.8]}, "own_bonds_Å": {"C1–N5": 1.46, "N5–C6": 1.31, "C6–C7": 1.51, "C6–N11": 1.37, "N11–C12": 1.36}, "bader_charge_e": -0.5, "bader_charges_e": {"C1": 0.32, "N5": -1.1, "C6": 1.0, "C7": 0.01, "N11": -1.14, "C12": 0.38}, "work_function_eV": {"clean": 5.02, "with_it": 3.58}, "d_band_centre_of_the_bonded_atoms_when_clean_eV": -2.44, "largest_move_of_a_slab_atom_Å": 0.14, "wavenumbers_cm-1": "567i 40 71 82 117 150 191 198 207 241 304 360 407 460 536 540 598 638 803 950 966 1000 1053 1069 1101 1137 1222 1303 1337 1347 1380 1412 1421 1436 1445 1449 1512 2892 2934 2958 2974 2979 3016 3060 3069", "structure_Å": "C1 0.00 0.00 2.93; H2 0.43 0.50 3.82; H3 0.84 -0.37 2.32; H4 -0.58 -0.88 3.27; N5 -0.80 0.92 2.13; C6 -1.80 1.57 2.70; C7 -2.24 1.29 4.11; H8 -1.43 0.88 4.72; H9 -3.06 0.55 4.10; H10 -2.61 2.20 4.59; N11 -2.44 2.54 1.98; C12 -3.72 2.90 2.31; H13 -4.00 3.94 2.14; H14 -4.87 1.96 1.22; H15 -4.25 2.40 3.12; Cu(s) -0.60 0.84 0.14; Cu(s) -1.89 3.08 0.12; Cu(s) -4.51 3.05 0.04; Cu(s) -5.72 0.86 0.07"}}, "run_times": ["a search for a fragment's poses with the learned potential PET-MAD (79 atoms): 983 s on 16 vCPUs (Intel Xeon).", "a search for a step's saddles with the learned potential PET-MAD (79 atoms): 570 s on 16 vCPUs (Intel Xeon).", "rev-vdW-DF2 search for a saddle and its ends in our DFT code, with the learned potential PET-MAD choosing the steps, 2 runs (79 atoms): 794 to 2,234 s each on 16 vCPUs (AMD EPYC, Intel Xeon).", "rev-vdW-DF2 relaxation of a slab in our DFT code (64 atoms): 33 s on 16 vCPUs (AMD EPYC).", "rev-vdW-DF2 single point on a slab in our DFT code, with a search for lower electronic states, 3 runs (64 to 79 atoms): 22 to 569 s each on 16 vCPUs (AMD EPYC, Intel Xeon).", "r²SCAN+rVV10 single point on a slab in our DFT code, with a search for lower electronic states, 2 runs (64 to 79 atoms): 210 to 396 s each on 16 vCPUs (AMD EPYC, Intel Xeon).", "optB88-vdW single point on a slab in our DFT code, with a search for lower electronic states, 2 runs (64 to 79 atoms): 73 to 154 s each on 16 vCPUs (Intel Xeon).", "RPBE single point on a slab in our DFT code, with a search for lower electronic states, 2 runs (64 to 79 atoms): 50 to 52 s each on 16 vCPUs (AMD EPYC).", "searches for saddles and their ends with a learned potential, and not DFT (79 atoms): 26 s on one shared H100.", "rev-vdW-DF2 force constants of an adsorbate by finite differences in our DFT code, 3 runs (79 atoms): 518 to 1,018 s each on 16 vCPUs (AMD EPYC, Intel Xeon)."]}